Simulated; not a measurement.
{"formula": "Sr2ScAu3Sn4", "space_group": "P-4m2", "property": "Mössbauer parameters", "of": {"nucleus": "119Sn"}, "method": {"name": "r²SCAN", "program": "dft", "known_error": "In our tests its isomer shifts missed 27 measured ones by 0.12 mm/s on average, and its splittings were typically a quarter off, and too large for tin(II)."}, "notes": ["The parameters are for atoms at rest. Velocities are for the γ ray of 23.87 keV. The splitting has the sign of eQVzz, for the excited level's tabulated quadrupole moment Q of −132 mb (Stone, IAEA, INDC(NDS)-0833, 2021). A site's number counts its element's sites in the structure's order.", "The isomer shift is against CaSnO₃ or SnO₂, from the density at the nucleus by a straight line that is fitted to the measured shifts of 27 sites. How well it ranks similar crystals hasn't been tested.", "Spin–orbit coupling is left out, which can move the gradients at and beside Au and Sn. In our tests it moved some heavy elements' by next to nothing, and Bi's in Bi₂Se₃ by over half.", "The remaining notes are on the crystal's structure and ground state.", "r²SCAN puts grey tin, the reference for Sn, about 0.1 eV per atom too far below white tin, the metal (against the real difference in Mehl et al., arXiv:2010.07168). So a metal's formation energy can be about 0.1 eV too high for each Sn atom, as our fit to measured intermetallics also finds, with a wide scatter. That changes its energy above the hull only where elemental Sn is a competing phase."], "structure": {"cell": {"a": 4.554, "c": 12.343}, "sites": [["Sr", "2g", 0, 0.5, 0.2553], ["Sc", "1a", 0, 0, 0], ["Au", "1b", 0.5, 0.5, 0], ["Au", "2g", 0, 0.5, 0.6386], ["Sn", "1c", 0.5, 0.5, 0.5], ["Sn", "1d", 0, 0, 0.5], ["Sn", "2g", 0, 0.5, 0.8581]], "relaxed_in": "r²SCAN", "starting_structure": "a calculated one from the Alexandria database"}, "values": {"sites": {"Sn1": {"isomer_shift_mm_per_s": 2.16, "quadrupole_splitting_mm_per_s": 1.17, "Vzz_1e21_V_per_m2": -14.2, "asymmetry": 0, "Vzz_axis": "along c"}, "Sn2": {"isomer_shift_mm_per_s": 2.19, "quadrupole_splitting_mm_per_s": 1.16, "Vzz_1e21_V_per_m2": -14.0, "asymmetry": 0, "Vzz_axis": "along c"}, "Sn3": {"isomer_shift_mm_per_s": 1.81, "quadrupole_splitting_mm_per_s": 1.87, "Vzz_1e21_V_per_m2": -20.8, "asymmetry": 0.72, "Vzz_axis": "at right angles to c"}}, "mean_isomer_shift_mm_per_s": 1.99}, "ground_state": {"method": "r²SCAN", "program": "dft", "energy_above_hull_meV_per_atom": 94, "magnetic_order": "none"}, "notes_on_the_results": {"notes": ["By Löwdin's projections, Sn1's valence shell holds 1.51 s and 2.80 p electrons, of which the p orbital along the axis of Vzz holds 1.12 electrons, and the two across it 0.84 each on average; Sn2's valence shell holds 1.52 s and 2.77 p electrons, of which the p orbital along the axis of Vzz holds 1.10 electrons, and the two across it 0.84 each on average; Sn3's valence shell holds 1.42 s and 3.36 p electrons, of which the p orbital along the axis of Vzz holds 1.24 electrons, and the two across it 1.06 each on average. These counts move charge from anions to cations, so they compare only between sites with like neighbours, and to about 0.03 electron. In our tests such counts followed large changes of a gradient, but not always those of about 10%. In a few test crystals an s electron was worth about +3.6 mm/s of shift, and a p electron −0.4."]}, "run_times": {"this_property": ["r²SCAN single point with electric field gradients, 2 runs (10 atoms): 17 s (1,568 k-points) and 23 s (726 k-points) on 16 vCPUs.", "r²SCAN single point (10 atoms, 384 k-points): 71 s on 4 vCPUs (Intel Xeon).", "Together these used 15 vCPU-minutes."]}}